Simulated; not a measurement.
{"formula": "Ag3PuCl8", "space_group": "C2/m", "property": "magnetic ordering temperature, exchange couplings and magnons", "method": {"name": "r²SCAN linear response, with a classical Monte Carlo", "program": "The DFT code and UppASD 6.0.2", "known_error": "Our tests had too few crystals with such spins to give its error, but a weak ferromagnet's temperature can be over ten times too high."}, "notes": ["These values belong to the calculated collinear order, which may well not be the real one, and another order would have others.", "The spins are turned slightly, with all the electrons free to relax, and the energy is mapped on E = −Σ J e·e over pairs of unit vectors, so a positive J favours parallel spins.", "The response is on a k-mesh of 336 points, with 132 empty bands and a smearing of 0.1 eV.", "The Curie–Weiss temperature is much rougher than an ordering temperature, and can have the wrong sign where couplings compete.", "An element's sites are numbered as they come in the structure.", "The remaining notes are on the crystal's structure and ground state.", "A partly filled 5f shell has several states in r²SCAN, and a calculation can end in one that is up to 0.1 eV per atom above the lowest, with another gap and another ranking of the magnetic orders.", "r²SCAN puts the filled 5f levels of plutonium too high and the empty ones too low, which can close a gap, and then makes its magnetic order unreliable.", "Without a U, r²SCAN+rVV10 can turn an insulating oxide or halide with moments into a metal.", "r²SCAN+rVV10 can give a metal moments that are too large, or that the real one lacks, and can choose the wrong order."], "caution": "Some of these results are doubtful; see the notes after them.", "values": {"curie_temperature_K": null}, "structure": {"cell": {"a": 12.273, "b": 7.733, "c": 7.333, "beta": 119.76}, "sites": [["Ag", "2a", 0, 0, 0], ["Ag", "4f", 0.25, 0.25, 0.5], ["Pu", "2b", 0, 0.5, 0], ["Cl", "4i", 0.2358, 0, 0.268], ["Cl", "4i", 0.2549, 0, 0.7766], ["Cl", "8j", 0.008, 0.2667, 0.7491]], "relaxed_in": "r²SCAN+rVV10", "starting_structure": "a calculated one from the Alexandria database"}, "ground_state": {"method": "r²SCAN+rVV10", "program": "dft", "energy_above_hull_meV_per_atom": 42, "magnetic_order": "ferromagnetic"}, "notes_on_the_results": {"notes": ["Because of the f moments of Pu, none of the figures below is given as a value.", "An oxide or a halide without a gap is often a false metal, whose couplings can be far from the real crystal's.", "In this calculation it is a metal. Its spins are Pu 3.01 μB, with what they induce around them. The moments on Ag1 (0.12 μB), Ag2 (0.17 μB) and Cl1 (0.15 μB) count as induced, and not as spins. Spin–orbit coupling is left out, and the functional describes the f moments of Pu badly, so what follows may be far from the truth.", "The chief couplings in meV, each with the first atom's number of such neighbours: Pu–Pu +0.11 (4 at 7.25 Å), +0.52 (2 at 7.33 Å), +0.69 (2 at 7.73 Å), +1.01 (4 at 7.86 Å), +0.11 (4 at 10.66 Å), +0.14 (2 at 10.73 Å). They are chosen by strength, number and nearness, and the strongest left out is Pu–Pu +0.19 (2 at 13.68 Å).", "All of one atom's couplings add up to: Pu +7.10 meV. The model fades them out between 7 and 14 Å, and each sum is of the faded ones, though the chief couplings are given whole.", "In the model this order is stable against every small turn, so no spiral, canting or other order lies lower.", "In a classical Monte Carlo (UppASD) it orders at 21 K, against 27 K in mean field. The Curie–Weiss temperature is +27 K.", "Magnons, by UppASD's linear spin-wave theory without anisotropy: their band is 7.1 meV wide, and the stiffness D of ħω = Dq² is 43 meV Å², the geometric mean of three principal values that run from 20 to 75. That is an exchange stiffness A of 0.17 pJ/m. The higher magnons would be broadened by the electrons' spin flips.", "The remaining notes are on the crystal's structure and ground state.", "The crystal's structure is within 0.1 Å of space group R-3m.", "The ground state's moments on plutonium are the spins alone, without the orbital moments that spin–orbit coupling brings. The real moments on plutonium, and their order, may be quite different, or they may vanish."]}, "run_times": {"this_property": ["r²SCAN single point (12 atoms, 48 k-points, spin-polarised, light settings): 64 s on 4 vCPUs (Intel Xeon).", "r²SCAN single point with exchange couplings (12 atoms, 336 k-points, spin-polarised): 18 min on 16 vCPUs (Intel Xeon).", "UppASD, classical Heisenberg Monte Carlo temperature scan with the model's ground state and spin waves (1 spin and 21 couplings per cell, supercells of some thousands of spins): 42 s on 16 vCPUs (AMD EPYC).", "Together these used 5.2 vCPU-hours."]}}